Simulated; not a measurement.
{"formula": "Sr2TaN3", "space_group": "Cmc2_1", "property": "point defect", "of": {"defect": "interstitial Sr"}, "method": {"name": "HSE06 supercell at one k-point, with the atoms held where r²SCAN left them after a search in PBEsol, and corrected for its size", "program": "VASP 6.6.1, with our DFT code for the band gap and the permittivities, and pydefect 0.10.1 for the correction"}, "notes": ["Charges from +2 to 0 were calculated, in a supercell of 72 atoms whose images lie 11.2 Å apart. There, at one mean-value k-point, away from Γ, VASP relaxed eight defect structures with PBEsol, and then, with r²SCAN, the best at each charge that the defect held. A relaxation stops, often at its first step in the second functional, once it is predicted to gain under 4 meV more in the first or 8 meV in the second, and that gain is counted. One that runs out of steps may have up to 50 meV left. The size correction (after Kumagai and Oba) uses a static permittivity of 9.3 to 12.9 by axis.", "VASP then ran HSE06 on three of the defect's structures and on the perfect cell, with the atoms held. Those are the states that were stable in r²SCAN or might become so, and the hybrid hasn't tested any other charge. The valence-band top is the perfect cell's highest level, moved by r²SCAN's step from its k-point to the true top, and the gap of 3.3 eV is HSE06's by our DFT code. These values leave out spin–orbit coupling, which hardly changes the ground state's gap.", "Only its likeliest places were calculated, so a lower one may have been missed. Only the nearest neighbours are listed, so longer bonds may be left out.", "The remaining notes are on the crystal's structure and ground state.", "The gap in r²SCAN is typically 20 to 30% too narrow, by our tests."], "caution": "Some of these results are doubtful; see the notes after them.", "structure": {"cell": {"a": 11.783, "b": 6.869, "c": 5.579}, "sites": [["Sr", "8b", 0.1612, 0.1703, 0], ["Ta", "4a", 0, 0.345, 0.4732], ["N", "4a", 0, 0.3933, 0.1271], ["N", "8b", 0.1366, 0.198, 0.5318]], "relaxed_in": "r²SCAN", "starting_structure": "a guess, made by putting other elements into another crystal's structure, and relaxing or resizing it with learned potentials"}, "values": {"host_band_gap_eV": 3.29, "stable_charges": [2, 1, 0], "further_charges_may_be_stable": true, "transition_levels": [{"charges": "+2/+1", "above_valence_band_eV": null, "below_conduction_band_eV": null}, {"charges": "+1/0", "above_valence_band_eV": null, "below_conduction_band_eV": null}]}, "ground_state": {"method": "r²SCAN", "program": "our DFT code", "energy_above_hull_meV_per_atom": 0, "magnetic_order": "none"}, "notes_on_the_results": {"notes": ["A carrier is widely spread in the hybrid. In so small a cell its exchange with itself and the size correction then make its level too deep, so that isn't settled.", "As the Fermi level rises through the gap, the defect's charge goes from +2 to +1, then 0. (+2/+1) isn't settled, and came out 2.95 eV above the valence-band top and 0.34 eV below the conduction-band bottom. (+1/0) isn't settled, and came out 3.20 eV above the valence-band top and 0.09 eV below the conduction-band bottom. No negative state was found to be stable in the gap.", "Counting from the valence-band top, the study from r²SCAN's energies, in the same gap, has (+2/+1) not settled; (+1/0) not settled. Not all of that study's levels are settled.", "At a charge of +2, it has 5 N at 2.48 to 2.61 Å, 2 Sr at 2.78 Å and 2 Ta at 2.98 Å, and one Sr atom has moved 0.8 Å away from it. At a charge of +1, with one unpaired electron and 38% of the atoms' spin on one Sr and two Ta, it has 5 N at 2.50 to 2.76 Å, 2 Sr at 2.82 Å and 2 Ta at 2.93 to 2.98 Å. At a charge of 0, it has 5 N at 2.52 to 2.83 Å, 2 Sr at 2.81 to 2.84 Å and 2 Ta at 2.91 to 2.98 Å.", "At a charge of +1 and 0 a carrier has a wide orbital, which in so small a cell gains up to 0.10 eV too much by exchange with itself, so it may be bound that much less. At a charge of +1 the structure wasn't relaxed in the hybrid, and may spread the electron too far in so polar a crystal, so its level may be deeper.", "At a charge of +1 at least one starting structure didn't settle, or rearranged the whole cell, and is left out. No run was made at a negative charge, since the search stops where PBEsol shows no level of the defect's own for more electrons, so such a state isn't ruled out.", "HSE06 often makes so wide a gap too narrow, by a few tenths of an eV or, in the widest, by over 2 eV, so levels may lie further from one edge or both than is given, and one just inside the true gap may be missed."], "on_the_method": {"known_error": "This sort of defect wasn't checked systematically, but donors' levels deeper than 0.1 eV were 0.3 eV from measured ones on average, and anion vacancies' 0.5 eV."}}, "run_times": {"this_property": ["Our DFT code, r²SCAN single point (12 atoms, 48 k-points): 14 s on 4 vCPUs (Intel Xeon).", "Our DFT code, HSE06 single point (12 atoms, 48 k-points): 53 s on 16 vCPUs (Intel Xeon).", "Our DFT code, r²SCAN single point with band energies (12 atoms, 90 k-points, bands at 4 k-points): 20 s on 4 vCPUs (Intel Xeon).", "Our DFT code, r²SCAN DFPT Γ-point phonons, permittivity and Born charges with their ground state (12 atoms, 72 k-points, further k-points of its own for the field's response): 28 s on 16 vCPUs (AMD EPYC).", "pydefect, finite-size charge corrections, 15 runs: 1 to 4 s each on 4 vCPUs, summing to 40 s.", "Its runs, timed or not, include those on the perfect crystal, and the semilocal search for the defect's structures."]}}